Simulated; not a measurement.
{"formula": "C6H18Cl2N2O4", "space_group": "P1", "property": "spin–orbit splittings at the band edges", "method": {"name": "r²SCAN with spin–orbit coupling", "program": "dft", "known_error": "In our tests on 11 semiconductors with no atom heavier than tellurium, r²SCAN's split-off energies were typically 5% under the measured ones (in Carrier and Wei, arXiv:cond-mat/0403409), while its gaps are usually too narrow, and its spin splittings have had only one test against measurement (Sakano et al., arXiv:1205.3005)."}, "notes": ["The bands, and so the gap, were made self-consistent with spin–orbit coupling, with no atom moved.", "Coordinates of k are in the reciprocal axes of the conventional cell.", "The remaining notes are on the crystal's structure and ground state.", "In a crystal of molecules, the gap in r²SCAN+rVV10 was typically 35 to 45% narrower than by G₀W₀ in our tests."], "structure": {"cell": {"a": 5.407, "b": 7.357, "c": 7.958, "alpha": 79.45, "beta": 72.36, "gamma": 69.53}, "sites": [["C", "1a", 0, 0, 0], ["C", "1a", 0.0113, 0.1223, 0.8224], ["C", "1a", 0.286, 0.9007, 0.0244], ["C", "1a", 0.4772, 0.488, 0.5917], ["C", "1a", 0.7304, 0.237, 0.7924], ["C", "1a", 0.7551, 0.3714, 0.6228], ["H", "1a", 0.1219, 0.2241, 0.8152], ["H", "1a", 0.1298, 0.023, 0.7193], ["H", "1a", 0.2077, 0.3286, 0.3372], ["H", "1a", 0.2442, 0.4592, 0.1665], ["H", "1a", 0.3138, 0.7115, 0.4177], ["H", "1a", 0.346, 0.5714, 0.7039], ["H", "1a", 0.377, 0.3924, 0.5693], ["H", "1a", 0.6123, 0.6957, 0.9419], ["H", "1a", 0.6029, 0.3282, 0.9008], ["H", "1a", 0.608, 0.7181, 0.4438], ["H", "1a", 0.6123, 0.5579, 0.3181], ["H", "1a", 0.6245, 0.1367, 0.786], ["H", "1a", 0.6377, 0.1889, 0.1576], ["H", "1a", 0.8571, 0.4731, 0.632], ["H", "1a", 0.8565, 0.0361, 0.2687], ["H", "1a", 0.9049, 0.1351, 0.4918], ["H", "1a", 0.9202, 0.2337, 0.142], ["H", "1a", 0.9045, 0.8888, 0.0085], ["O", "1a", 0.3421, 0.3862, 0.2549], ["O", "1a", 0.3697, 0.9481, 0.1303], ["O", "1a", 0.4289, 0.7628, 0.9165], ["O", "1a", 0.9234, 0.266, 0.4721], ["N", "1a", 0.5058, 0.6275, 0.4316], ["N", "1a", 0.8438, 0.121, 0.1501], ["Cl", "1a", 0.8629, 0.8566, 0.5078], ["Cl", "1a", 0.9368, 0.5317, 0.0228]], "relaxed_in": "r²SCAN+rVV10", "starting_structure": "a measured one from the Crystallography Open Database"}, "values": {"r²SCAN_gap_without_the_coupling_eV": 5.4, "r²SCAN_gap_with_the_coupling_eV": 5.39, "valence_top_at": "near k = (0.37, 0.5, 0.67)", "conduction_bottom_at": "near k = (0.5, 0.29, −0.25)", "valence_spin_splitting_meV": 22, "conduction_spin_splitting_meV": 0}, "ground_state": {"method": "r²SCAN+rVV10", "program": "dft", "energy_above_hull_meV_per_atom": 107, "magnetic_order": "none"}, "notes_on_the_results": {"notes": ["Without the coupling, neither edge is a threefold level that lies clear of the other bands, so no split-off energy is given.", "Spins at the valence edge: the band's two branches lie 22 meV apart, with their spins roughly along [3 −1 2]. The edge is a valley away from the k-points at which time reversal makes them meet, so it has no linear coefficient. Of such points the band comes nearest to the edge at the zone-boundary point k = (0.5, 0.5, 0.5), 8.9 meV lower, near which its branches part by 2αk, with α of 0.06 eV Å roughly along [3 1 −1], under 0.05 roughly along [0 0 1], and next to nothing at right angles to both.", "Spins at the conduction edge: the band's two branches lie within 1 meV of each other. The edge is a valley away from the k-points at which time reversal makes them meet, so it has no linear coefficient."]}, "run_times": {"this_property": ["r²SCAN single point, 2 runs (32 atoms): 9 s (45 k-points) and 13 s (144 k-points) on 16 vCPUs (AMD EPYC).", "r²SCAN single point with band energies, 3 runs (32 atoms, 45 k-points): from 10 s (bands at 30 k-points) to 16 s (bands at 148 k-points) on 16 vCPUs (AMD EPYC), summing to 39 s.", "r²SCAN+SOC single point with band energies (32 atoms, 45 k-points, with a search for the band edges over many further k-points): 61 s on 16 vCPUs (AMD EPYC).", "Together these used 33 vCPU-minutes."]}}